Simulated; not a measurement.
{"formula": "Mg10Si3O14(OH)4", "space_group": "Pnnm", "property": "relaxed structure and ground state", "method": {"name": "LAK", "program": "VASP 6.6.1", "in_general": "The crystal is relaxed with density functional theory in VASP, a plane-wave PAW code, using LAK, a meta-GGA functional, with spin. DFT starts from a learned potential's guess (PET-MAD or PET-OMat) where that lies near the starting structure, and from the starting structure too where the guess goes far. A few collinear magnetic orders are tried wherever a moment survives, and the relaxation keeps the starting symmetry unless such an order lowers it. All this is at 0 K, for perfectly ordered crystals, without zero-point energy, spin–orbit coupling, a Hubbard U or long-range dispersion forces. VASP gives the energies, forces and stresses, and our own optimiser moves the atoms and the cell, with the stress corrected for the finite cutoff."}, "values": {"volume_Å3_per_atom": 8.89, "density_g_per_cm3": 3.3, "formation_energy_eV_per_atom": -2.703, "band_gap_eV": 6.3, "least_direct_gap_eV": 6.3, "magnetic_order": "none"}, "structure": {"cell": {"a": 5.103, "b": 13.996, "c": 8.718}, "sites": [["Mg", "4e", 0, 0, 0.3421], ["Mg", "4f", 0, 0.5, 0.3211], ["Mg", "4g", 0.3292, 0.1735, 0], ["Mg", "8h", 0.159, 0.8235, 0.176], ["H", "8h", 0.0752, 0.1925, 0.3967], ["Si", "2a", 0, 0, 0], ["Si", "4g", 0.0139, 0.3762, 0], ["O", "4g", 0.006, 0.2586, 0], ["O", "4g", 0.292, 0.5851, 0], ["O", "4g", 0.3055, 0.921, 0], ["O", "8h", 0.0159, 0.2484, 0.3408], ["O", "8h", 0.1441, 0.0733, 0.1453], ["O", "8h", 0.1682, 0.4133, 0.1565]], "relaxed_in": "LAK", "starting_structure": "a published one from the Crystallography Open Database, whose coordinates are uncertain", "before_relaxation": {"space_group": "Pnn2", "cell": {"a": 5.109, "b": 14.024, "c": 8.733}, "sites": [["Mg", "2a", 0, 0, 0], ["Mg", "2a", 0, 0, 0.317], ["Mg", "2b", 0, 0.5, 0.3339], ["Mg", "2b", 0, 0.5, 0.9755], ["Mg", "4c", 0.1539, 0.176, 0.8383], ["Mg", "4c", 0.1642, 0.1775, 0.4873], ["Mg", "4c", 0.1721, 0.3269, 0.1572], ["H", "4c", 0.1, 0.8, 0.0625], ["H", "4c", 0.18, 0.73, 0.2125], ["Si", "2a", 0, 0, 0.6548], ["Si", "4c", 0.0141, 0.6234, 0.6574], ["O", "4c", 0.0048, 0.7402, 0.6555], ["O", "4c", 0.012, 0.7552, 0.0005], ["O", "4c", 0.022, 0.7505, 0.3174], ["O", "4c", 0.144, 0.924, 0.5094], ["O", "4c", 0.147, 0.9298, 0.8006], ["O", "4c", 0.153, 0.5855, 0.5026], ["O", "4c", 0.185, 0.5889, 0.8146], ["O", "4c", 0.1931, 0.5783, 0.1575], ["O", "4c", 0.2088, 0.9153, 0.1689]]}}, "measured": ["Measured at an unlisted temperature: a = 5.089 Å, b = 13.968 Å and c = 8.696 Å (Pacalo and Parise, American Mineralogist 77, 681, 1992; COD 9001445). That crystal was made under high pressure. The relaxed volume is 0.7% larger. In the measured cell, the relaxed fractional coordinates put every atom within 0.09 Å of its measured place.", "The calculation began from the structure of COD 9007379 (Koch-Müller et al., Physics and Chemistry of Minerals, 2005)."], "notes_on_the_results": {"notes": ["Relaxed Mg₁₀Si₃O₁₄(OH)₄: space group Pnnm, 70 atoms in the primitive cell, 8.89 Å³ per atom, 3.30 g/cm³", "The crystal began in space group Pnn2 with 70 atoms in the primitive cell, and ended within 0.03 Å of this higher symmetry.", "Neighbours: Mg1, Mg2 and Mg3 have 6 O at 2.01 to 2.29 Å [MgO₆ octahedron, uneven bonds, angles 73 to 100°]. Mg4 has 6 O at 1.97 to 2.18 Å [MgO₆ octahedron, uneven bonds, angles 75 to 99°]. H has 1 O at 0.97 Å, and faces 1 O at 1.88 Å (O–H···O 177°). Si1 has 6 O (4 at 1.79 and 2 at 1.91 Å) [SiO₆ octahedron]. Si2 has 4 O (2 at 1.65 and 2 at 1.66 Å) [SiO₄ tetrahedron]. O1 and O6 have 1 Si at 1.65 to 1.66 Å and 3 Mg at 2.03 to 2.12 Å. O2 has 1 Si at 1.65 Å and 2 Mg at 2.11 Å. O3 has 1 Si at 1.91 Å and 5 Mg (2 at 2.15, 2 at 2.18 and 1 at 2.29 Å). O4 has 1 H at 0.97 Å and 3 Mg (2 at 1.97 and 1 at 2.01 Å). O5 has 1 Si at 1.79 Å and 4 Mg (2 at 2.11 and 2 at 2.13 Å). The shortest Mg–Mg distance is 2.75 Å, Mg–Si 2.95 Å and Si–Si 3.47 Å.", "DFT ends in this structure both from the starting structure and from a learned potential's guess.", "Formation energy: −2.703 eV per atom, from hcp Mg (space group P6_3/mmc), H₂ molecules, Si (space group Fd-3m) and O₂ molecules.", "Magnetism: no moments survive from a start with parallel spins.", "Band gap (LAK): 6.30 eV, direct, at Γ."]}, "run_times": {"this_calculation": ["The learned potential PET-MAD, first guess at the structure, which DFT may not use (70 atoms): 20 s on 4 vCPUs (AMD EPYC).", "VASP, LAK single point, 2 runs (70 atoms, 12 k-points, spin-polarised, light settings): 8.2 to 8.7 min each on 16 vCPUs (AMD EPYC).", "The learned potential PET-OMat, finite-difference Hessian to precondition DFT's relaxation, 3 runs (70 atoms): 22 to 33 s each on 4 vCPUs, summing to 88 s.", "VASP, LAK relaxation, 3 runs (70 atoms): from 19 min (36 k-points, 3 steps) to 54 min (6 k-points, 18 steps) on 16 vCPUs, summing to 1.8 h.", "VASP, LAK single point with band energies (70 atoms, 16 k-points, bands at 51 k-points): 33 min on 16 vCPUs (Intel Xeon).", "Together these used 42 vCPU-hours."]}}